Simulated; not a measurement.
{"series": "Core levels after adsorption of GaMe3 on AlN(10-10)", "what_changes": "how the surface is ended", "about": "These values are gathered from the members' own records, and the series may have further members that aren't given here. A pair of members is compared in the methods that have both. The methods disagree on it if two put it in opposite orders, each by more than any stated margin, and it's otherwise too close to tell if one is within that margin. Signs are counted likewise. A percentage is null where the mean size is within the margin. Agreement between methods doesn't show that they're right.", "quantities": [{"quantity": "Ga 2p3/2 binding energy from the clean face's vacuum level, in eV", "methods_and_checks": ["Plane-wave PAW DFT in VASP 6.6.1, as the difference of total energies with and without a core hole, corrected on a surface for the hole's periodic images. Each functional takes the same structure, which r²SCAN+rVV10 in our DFT code relaxed, mostly from a learned potential's proposal. Each element's binding energies are tied to one measured line, so the functionals' agreement on their size shows little, and it's their changes between members that test them. The runs have a frozen core, and on our test molecules r²SCAN's 2p shifts of Al, Si, P and S were on average 6 to 7% larger than all-electron PySCF's, by up to 0.6 eV, and some metals' were off by as large a share or more. A small shift whose initial- and final-state parts nearly cancel can be off by a larger one. A member with unlike atoms of an element gives the sort that its note names. Unless the quantity names an element, that atom can be of another element from one member to the next, as the one that binds comes first. Outside metals each face has its own zero, its vacuum level, so a change of binding energy between faces includes that of their potentials, and spectra wouldn't show it as it stands. Members can differ in their site and coverage, and their own records have the known errors."], "members": [{"member": "bare AlN(10-10)", "note": "2p3/2 of Ga in GaMe3, bonded to 3 C, and to N of the surface; its own record has a doubt; its sort is unchecked against measurements", "r²SCAN": 1121.89, "HSE06": 1121.89, "PBEsol": 1121.76}, {"member": "AlN(10-10), with one NH₂ on each top Al and one H on each top N", "note": "2p3/2 of Ga in GaMe3, bonded to 3 C, and to N of the surface; its sort is unchecked against measurements", "r²SCAN": 1120.23, "HSE06": 1120.22, "PBEsol": 1120.1}, {"member": "AlN(10-10), with one OH on each top Al and one H on each top N", "note": "2p3/2 of Ga in GaMe3, bonded to 3 C, and to O of the surface; its sort is unchecked against measurements", "r²SCAN": 1121.02, "HSE06": 1121.02, "PBEsol": 1120.86}], "agreement": {"margin": 0.1, "all methods": {"on_each_member's_sign": {"agree": 3, "disagree": 0}, "on_each_pair's_order": {"agree": 3, "disagree": 0}}, "HSE06 against r²SCAN": {"on_each_member's_sign": {"agree": 3, "disagree": 0}, "on_each_pair's_order": {"agree": 3, "disagree": 0}, "mean_difference": -0.00333, "mean_absolute_difference_as_percent_of_the_mean_size": 0.0, "mean_absolute_difference_in_changes_between_members_as_percent_of_their_mean_size": 0.6}, "PBEsol against r²SCAN": {"on_each_member's_sign": {"agree": 3, "disagree": 0}, "on_each_pair's_order": {"agree": 3, "disagree": 0}, "mean_difference": -0.14, "mean_absolute_difference_as_percent_of_the_mean_size": 0.0, "mean_absolute_difference_in_changes_between_members_as_percent_of_their_mean_size": 1.8}}}, {"quantity": "shift from free GaMe3's Ga bonded to 3 C, in eV", "methods_and_checks": ["Plane-wave PAW DFT in VASP 6.6.1, as the difference of total energies with and without a core hole, corrected on a surface for the hole's periodic images. Each functional takes the same structure, which r²SCAN+rVV10 in our DFT code relaxed, mostly from a learned potential's proposal. Each element's binding energies are tied to one measured line, so the functionals' agreement on their size shows little, and it's their changes between members that test them. The runs have a frozen core, and on our test molecules r²SCAN's 2p shifts of Al, Si, P and S were on average 6 to 7% larger than all-electron PySCF's, by up to 0.6 eV, and some metals' were off by as large a share or more. A small shift whose initial- and final-state parts nearly cancel can be off by a larger one. A member with unlike atoms of an element gives the sort that its note names. Unless the quantity names an element, that atom can be of another element from one member to the next, as the one that binds comes first. Outside metals each face has its own zero, its vacuum level, so a change of binding energy between faces includes that of their potentials, and spectra wouldn't show it as it stands. Members can differ in their site and coverage, and their own records have the known errors."], "members": [{"member": "bare AlN(10-10)", "note": "2p3/2 of Ga in GaMe3, bonded to 3 C, and to N of the surface; counted from free GaMe3's Ga bonded to 3 C; its own record has a doubt; its sort is unchecked against measurements", "r²SCAN": -1.27, "HSE06": -1.27, "PBEsol": -1.31}, {"member": "AlN(10-10), with one NH₂ on each top Al and one H on each top N", "note": "2p3/2 of Ga in GaMe3, bonded to 3 C, and to N of the surface; counted from free GaMe3's Ga bonded to 3 C; its sort is unchecked against measurements", "r²SCAN": -2.93, "HSE06": -2.94, "PBEsol": -2.97}, {"member": "AlN(10-10), with one OH on each top Al and one H on each top N", "note": "2p3/2 of Ga in GaMe3, bonded to 3 C, and to O of the surface; counted from free GaMe3's Ga bonded to 3 C; its sort is unchecked against measurements", "r²SCAN": -2.14, "HSE06": -2.14, "PBEsol": -2.21}], "agreement": {"margin": 0.1, "all methods": {"on_each_member's_sign": {"agree": 3, "disagree": 0}, "on_each_pair's_order": {"agree": 3, "disagree": 0}}, "HSE06 against r²SCAN": {"on_each_member's_sign": {"agree": 3, "disagree": 0}, "on_each_pair's_order": {"agree": 3, "disagree": 0}, "mean_difference": -0.00333, "mean_absolute_difference_as_percent_of_the_mean_size": 0.2, "mean_absolute_difference_in_changes_between_members_as_percent_of_their_mean_size": 0.6}, "PBEsol against r²SCAN": {"on_each_member's_sign": {"agree": 3, "disagree": 0}, "on_each_pair's_order": {"agree": 3, "disagree": 0}, "mean_difference": -0.05, "mean_absolute_difference_as_percent_of_the_mean_size": 2.4, "mean_absolute_difference_in_changes_between_members_as_percent_of_their_mean_size": 1.8}}}, {"quantity": "C 1s binding energy from the clean face's vacuum level, in eV", "methods_and_checks": ["Plane-wave PAW DFT in VASP 6.6.1, as the difference of total energies with and without a core hole, corrected on a surface for the hole's periodic images. Each functional takes the same structure, which r²SCAN+rVV10 in our DFT code relaxed, mostly from a learned potential's proposal. Each element's binding energies are tied to one measured line, so the functionals' agreement on their size shows little, and it's their changes between members that test them. The runs have a frozen core, and on our test molecules r²SCAN's 2p shifts of Al, Si, P and S were on average 6 to 7% larger than all-electron PySCF's, by up to 0.6 eV, and some metals' were off by as large a share or more. A small shift whose initial- and final-state parts nearly cancel can be off by a larger one. A member with unlike atoms of an element gives the sort that its note names. Unless the quantity names an element, that atom can be of another element from one member to the next, as the one that binds comes first. Outside metals each face has its own zero, its vacuum level, so a change of binding energy between faces includes that of their potentials, and spectra wouldn't show it as it stands. Members can differ in their site and coverage, and their own records have the known errors."], "members": [{"member": "bare AlN(10-10)", "note": "1s of C in GaMe3, bonded to 3 H and Ga, and to Al of the surface; its own record has a doubt; its sort is unchecked against measurements", "r²SCAN": 288.61, "HSE06": 288.62, "PBEsol": 288.7}, {"member": "AlN(10-10), with one NH₂ on each top Al and one H on each top N", "note": "1s of C in GaMe3, bonded to 3 H and Ga; the mean of 1 at 287.38 and 2 at 287.46 in r²SCAN; its sort is unchecked against measurements", "r²SCAN": 287.44, "HSE06": 287.45, "PBEsol": 287.49}, {"member": "AlN(10-10), with one OH on each top Al and one H on each top N", "note": "1s of C in GaMe3, bonded to 3 H and Ga; its sort is unchecked against measurements", "r²SCAN": 287.91, "HSE06": 287.94, "PBEsol": 287.94}], "agreement": {"margin": 0.1, "all methods": {"on_each_member's_sign": {"agree": 3, "disagree": 0}, "on_each_pair's_order": {"agree": 3, "disagree": 0}}, "HSE06 against r²SCAN": {"on_each_member's_sign": {"agree": 3, "disagree": 0}, "on_each_pair's_order": {"agree": 3, "disagree": 0}, "mean_difference": 0.0167, "mean_absolute_difference_as_percent_of_the_mean_size": 0.0, "mean_absolute_difference_in_changes_between_members_as_percent_of_their_mean_size": 1.7}, "PBEsol against r²SCAN": {"on_each_member's_sign": {"agree": 3, "disagree": 0}, "on_each_pair's_order": {"agree": 3, "disagree": 0}, "mean_difference": 0.0567, "mean_absolute_difference_as_percent_of_the_mean_size": 0.0, "mean_absolute_difference_in_changes_between_members_as_percent_of_their_mean_size": 5.1}}}, {"quantity": "shift from free GaMe3's C bonded to 3 H and Ga, in eV", "methods_and_checks": ["Plane-wave PAW DFT in VASP 6.6.1, as the difference of total energies with and without a core hole, corrected on a surface for the hole's periodic images. Each functional takes the same structure, which r²SCAN+rVV10 in our DFT code relaxed, mostly from a learned potential's proposal. Each element's binding energies are tied to one measured line, so the functionals' agreement on their size shows little, and it's their changes between members that test them. The runs have a frozen core, and on our test molecules r²SCAN's 2p shifts of Al, Si, P and S were on average 6 to 7% larger than all-electron PySCF's, by up to 0.6 eV, and some metals' were off by as large a share or more. A small shift whose initial- and final-state parts nearly cancel can be off by a larger one. A member with unlike atoms of an element gives the sort that its note names. Unless the quantity names an element, that atom can be of another element from one member to the next, as the one that binds comes first. Outside metals each face has its own zero, its vacuum level, so a change of binding energy between faces includes that of their potentials, and spectra wouldn't show it as it stands. Members can differ in their site and coverage, and their own records have the known errors."], "members": [{"member": "bare AlN(10-10)", "note": "1s of C in GaMe3, bonded to 3 H and Ga, and to Al of the surface; counted from free GaMe3's C bonded to 3 H and Ga; its own record has a doubt; its sort is unchecked against measurements", "r²SCAN": -0.97, "HSE06": -0.97, "PBEsol": -0.98}, {"member": "AlN(10-10), with one NH₂ on each top Al and one H on each top N", "note": "1s of C in GaMe3, bonded to 3 H and Ga; the mean of 1 at -2.19 and 2 at -2.11 in r²SCAN; counted from free GaMe3's C bonded to 3 H and Ga; its sort is unchecked against measurements", "r²SCAN": -2.14, "HSE06": -2.15, "PBEsol": -2.19}, {"member": "AlN(10-10), with one OH on each top Al and one H on each top N", "note": "1s of C in GaMe3, bonded to 3 H and Ga; counted from free GaMe3's C bonded to 3 H and Ga; its sort is unchecked against measurements", "r²SCAN": -1.66, "HSE06": -1.66, "PBEsol": -1.73}], "agreement": {"margin": 0.1, "all methods": {"on_each_member's_sign": {"agree": 3, "disagree": 0}, "on_each_pair's_order": {"agree": 3, "disagree": 0}}, "HSE06 against r²SCAN": {"on_each_member's_sign": {"agree": 3, "disagree": 0}, "on_each_pair's_order": {"agree": 3, "disagree": 0}, "mean_difference": -0.00333, "mean_absolute_difference_as_percent_of_the_mean_size": 0.2, "mean_absolute_difference_in_changes_between_members_as_percent_of_their_mean_size": 0.9}, "PBEsol against r²SCAN": {"on_each_member's_sign": {"agree": 3, "disagree": 0}, "on_each_pair's_order": {"agree": 3, "disagree": 0}, "mean_difference": -0.0433, "mean_absolute_difference_as_percent_of_the_mean_size": 2.7, "mean_absolute_difference_in_changes_between_members_as_percent_of_their_mean_size": 5.1}}}, {"quantity": "shift from the substrate's own line, of a surface atom that the species has changed, in eV", "methods_and_checks": ["Plane-wave PAW DFT in VASP 6.6.1, as the difference of total energies with and without a core hole, corrected on a surface for the hole's periodic images. Each functional takes the same structure, which r²SCAN+rVV10 in our DFT code relaxed, mostly from a learned potential's proposal. Each element's binding energies are tied to one measured line, so the functionals' agreement on their size shows little, and it's their changes between members that test them. The runs have a frozen core, and on our test molecules r²SCAN's 2p shifts of Al, Si, P and S were on average 6 to 7% larger than all-electron PySCF's, by up to 0.6 eV, and some metals' were off by as large a share or more. A small shift whose initial- and final-state parts nearly cancel can be off by a larger one. A member with unlike atoms of an element gives the sort that its note names. Unless the quantity names an element, that atom can be of another element from one member to the next, as the one that binds comes first. Outside metals each face has its own zero, its vacuum level, so a change of binding energy between faces includes that of their potentials, and spectra wouldn't show it as it stands. Members can differ in their site and coverage, and their own records have the known errors."], "members": [{"member": "bare AlN(10-10)", "note": "2p3/2 of surface Al bonded to 3 N, and to C of the species; its own record has a doubt; its sort is unchecked against measurements", "r²SCAN": 0.03, "HSE06": 0.05, "PBEsol": 0.02}, {"member": "AlN(10-10), with one NH₂ on each top Al and one H on each top N", "note": "1s of surface N bonded to 2 H and Al, and to Ga of the species; its sort is unchecked against measurements", "r²SCAN": 1.68, "HSE06": 1.64, "PBEsol": 1.55}], "agreement": {"margin": 0.1, "all methods": {"on_each_member's_sign": {"agree": 1, "disagree": 0, "too_close_to_tell": 1}, "on_each_pair's_order": {"agree": 1, "disagree": 0}}, "HSE06 against r²SCAN": {"on_each_member's_sign": {"agree": 1, "disagree": 0, "too_close_to_tell": 1}, "on_each_pair's_order": {"agree": 1, "disagree": 0}, "mean_difference": -0.01, "mean_absolute_difference_as_percent_of_the_mean_size": 3.5, "mean_absolute_difference_in_changes_between_members_as_percent_of_their_mean_size": 3.6}, "PBEsol against r²SCAN": {"on_each_member's_sign": {"agree": 1, "disagree": 0, "too_close_to_tell": 1}, "on_each_pair's_order": {"agree": 1, "disagree": 0}, "mean_difference": -0.07, "mean_absolute_difference_as_percent_of_the_mean_size": 8.2, "mean_absolute_difference_in_changes_between_members_as_percent_of_their_mean_size": 7.3}}}]}